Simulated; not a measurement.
{"formula": "Rb4Ta2S11", "space_group": "Pca2_1", "property": "refractive index and optical absorption", "method": {"name": "r²SCAN+rVV10 by independent particles, moved to HSE06's gap, without excitons, local fields, phonons or spin–orbit coupling", "program": "dft", "known_error": "In our tests on 54 crystals with direct gaps over 1.2 eV, it missed the refractive index measured below the gap by 3% on average, while Abbe numbers were about a quarter too high, and absorption near the edge was often only half the measured."}, "notes": ["The onsets share the error of HSE06's gap. In our tests on 150 semiconductors to which it gave 1 to 4 eV, HSE06 missed the measured gap by 0.3 eV on average, and was up to about 1 eV too narrow in ionic ones.", "Coordinates of k are in the reciprocal axes of the conventional cell.", "The remaining notes are on the crystal's structure and ground state.", "The gap in r²SCAN+rVV10 is typically 20 to 30% too narrow, by our tests."], "values": {"refractive_index_at_long_wavelengths": 2.21, "electronic_permittivity": 4.88, "refractive_index_at_589_nm": 2.35, "refractive_index_at_589_nm_by_polarisation": {"along a": 2.31, "along b": 2.34, "along c": 2.41}, "birefringence_at_long_wavelengths": 0.075, "birefringence_at_589_nm": 0.096, "abbe_number": null, "onset_of_direct_absorption_at_1_per_μm_eV": 2.74, "onset_above_band_gap_eV": 0.13, "onset_of_direct_absorption_at_10_per_μm_eV": 3.24, "direct_absorption_at_589_nm_per_μm": 0, "efficiency_of_an_ideal_solar_cell_0.5_μm_thick_by_direct_absorption_percent": 8.2}, "structure": {"cell": {"a": 13.38, "b": 7.675, "c": 18.049}, "sites": [["Rb", "4a", 0.0403, 0.2007, 0], ["Rb", "4a", 0.0786, 0.1801, 0.3009], ["Rb", "4a", 0.21, 0.8081, 0.1518], ["Rb", "4a", 0.2309, 0.6552, 0.9006], ["Ta", "4a", 0.0714, 0.2613, 0.7457], ["Ta", "4a", 0.1243, 0.2151, 0.5589], ["S", "4a", 0.0238, 0.4681, 0.6453], ["S", "4a", 0.0326, 0.0346, 0.6512], ["S", "4a", 0.0414, 0.7512, 0.0047], ["S", "4a", 0.0661, 0.4085, 0.4562], ["S", "4a", 0.0719, 0.7454, 0.3095], ["S", "4a", 0.1066, 0.5727, 0.7322], ["S", "4a", 0.1691, 0.0229, 0.8012], ["S", "4a", 0.1882, 0.2629, 0.852], ["S", "4a", 0.1926, 0.9972, 0.4935], ["S", "4a", 0.2365, 0.4183, 0.0745], ["S", "4a", 0.2491, 0.2415, 0.6609]], "relaxed_in": "r²SCAN+rVV10", "starting_structure": "a measured one from the Crystallography Open Database"}, "ground_state": {"method": "r²SCAN+rVV10", "program": "dft", "energy_above_hull_meV_per_atom": 3, "magnetic_order": "none"}, "notes_on_the_results": {"notes": ["Every transition is moved up by 0.67 eV, which makes the least direct gap 2.61 eV, as in HSE06. That is also its band gap.", "The transition across r²SCAN+rVV10's least direct gap, at the zone-boundary point k = (0, 0.5, 0), is forbidden or nearly so: its Kane energy 2|p|²/m is under 0.01 eV. The first transition at that point whose mean Kane energy is 1 eV or more lies 0.74 eV higher.", "The polarisations' onsets lie close together: their spread, from where one reaches 1 per μm to where all do, is 0.06 eV.", "Up to 10 eV, the mean ε₂, smoothed by 0.1 eV, has peaks of 3.8 at 4.0 eV, 5.4 at 6.5 eV and 5.6 at 7.8 eV.", "The mean index rises by 0.1557 from 656 to 486 nm, for an Abbe number of 8.7, which doesn't count, since the crystal absorbs at or near those wavelengths.", "Sunlight (AM1.5G) offers 4.9 mA/cm² above the band gap of 2.61 eV, of which a film 500 nm thick on a mirror, with no reflection at its front, absorbs 3.8. With only the radiative loss of a perfect absorber with that gap, a film's efficiency would be 8.2%."]}, "run_times": {"this_property": ["HSE06 single point with band energies (68 atoms, 4 k-points, bands at 1 k-point): 54 s on 32 vCPUs (AMD EPYC).", "r²SCAN+rVV10 single point with independent-particle optics (68 atoms, 12 k-points, 6-point k-mesh for the optics, 624 bands, k·p interpolation between the k-points): 2.4 min on 16 vCPUs (AMD EPYC).", "r²SCAN+rVV10 single point with independent-particle optics (68 atoms, 12 k-points, 1 k-point for the optics, 161 empty bands): 1.8 min on 16 vCPUs (AMD EPYC).", "Together these used 95 vCPU-minutes."]}}